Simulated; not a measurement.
{"formula": "ZrGeO4", "space_group": "I4_1/amd", "property": "elastic stiffness", "method": {"name": "r²SCAN, from the stresses under strains of about 1% with the atoms relaxed, at 0 K", "program": "dft", "known_error": "In our tests of r²SCAN on semiconductors and insulators without moments, the bulk modulus was typically 6% from the measured one (167 crystals), and the shear modulus 4%, mostly too high (57)."}, "notes": ["The constants are the independent ones, in Voigt's notation, with x along a and y in the plane of a and b.", "The first three moduli are a polycrystal's, as Hill's means of Reuss's and Voigt's bounds, and they give the sound speeds and the Debye temperature. The hydrostatic bulk modulus is a single crystal's, in the limit of zero pressure. The minimum conductivity is Cahill's estimate of what vibrations alone would carry in the same solid fully disordered, at high temperature, and isn't the crystal's.", "An elastically stable crystal can still have unstable vibrations.", "The remaining notes are on the crystal's structure and ground state.", "The gap in r²SCAN is typically 20 to 30% too narrow, by our tests."], "caution": "The crystal's structure or ground state is in some doubt; see the notes after the results.", "structure": {"origin_choice": 2, "cell": {"a": 6.712, "c": 6.276}, "sites": [["Zr", "4a", 0, 0.75, 0.125], ["Ge", "4b", 0, 0.25, 0.375], ["O", "16h", 0, 0.0626, 0.1828]], "relaxed_in": "r²SCAN", "starting_structure": "a calculated one from the Open Quantum Materials Database"}, "values": {"bulk_modulus_GPa": 212, "shear_modulus_GPa": 89.2, "young_modulus_GPa": 235, "poisson_ratio": 0.32, "elastically_stable": true, "elastic_constants_GPa": {"C11": 371, "C12": 81.9, "C13": 147, "C33": 441, "C44": 90.6, "C66": 40.2}, "density_g_per_cm3": 5.35, "hydrostatic_bulk_modulus_GPa": 210, "bulk_modulus_bounds_GPa": [210, 215], "shear_modulus_bounds_GPa": [80.4, 98.0], "universal_anisotropy_index": 1.1, "bulk_over_shear_modulus": 2.38, "young_moduli_along_x_y_z_GPa": [318, 318, 346], "linear_compressibilities_along_x_y_z_per_TPa": [1.88, 1.88, 1.01], "longitudinal_sound_speed_km_per_s": 7.87, "transverse_sound_speed_km_per_s": 4.08, "mean_sound_speed_km_per_s": 4.57, "debye_temperature_K": 598, "minimum_lattice_thermal_conductivity_W_per_m_K": 1.7}, "measured": ["Measured on ZrGeO4 (I41/a): bulk modulus 238 GPa."], "ground_state": {"method": "r²SCAN", "program": "dft", "energy_above_hull_meV_per_atom": 20, "magnetic_order": "none"}, "notes_on_the_results": {"notes": ["The remaining notes are on the crystal's structure and ground state.", "The crystal lies 20 meV per atom above another structure of this formula, a measured one (COD 1542115) in space group I4_1/a."]}, "run_times": {"this_property": ["r²SCAN relaxation in a fixed cell for the elastic constants, 2 runs (12 atoms, 5×5×5 k-mesh): 9 s (5 steps) and 11 s (6 steps) on 16 vCPUs (AMD EPYC).", "r²SCAN relaxation in a fixed cell for the elastic constants, 3 runs (12 atoms, 5×5×5 k-mesh): from 5 s (1 step) to 12 s (3 steps) on 4 vCPUs (AMD EPYC), summing to 28 s.", "Together these used 7.2 vCPU-minutes."]}}